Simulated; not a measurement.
{"formula": "Ba2InTiSe5", "space_group": "Cmc2_1", "property": "refractive index and optical absorption", "method": {"name": "r²SCAN+rVV10 by independent particles, moved to HSE06's gap, without excitons, local fields, phonons or spin–orbit coupling", "program": "dft", "known_error": "We have no test on magnets, and in our tests on 54 other crystals with direct gaps over 1.2 eV, it missed the refractive index measured below the gap by 3% on average."}, "notes": ["Spin–orbit coupling, which is left out, may change the gap and this spectrum.", "HSE06 can hold up moments and open a false gap in a compound that is really a metal, as many with one d electron or a mixed valence are.", "The onsets share the error of HSE06's gap. In our tests on 44 magnetic insulators of 3d metals, HSE06 missed the measured gap, mostly an edge of absorption, by 0.7 eV on average, and was usually too wide.", "Coordinates of k are in the reciprocal axes of the conventional cell.", "The remaining notes are on the crystal's structure and ground state.", "Without a U, the gap in r²SCAN+rVV10 of a compound with moments on an open d shell can be several times too narrow.", "r²SCAN+rVV10 can choose the wrong magnetic order, or give one to a crystal that really has none."], "caution": "Some of these results are doubtful; see the notes after them.", "structure": {"cell": {"a": 4.195, "b": 18.437, "c": 13.104}, "sites": [["Ba", "4a", 0, 0.1204, 0], ["Ba", "4a", 0, 0.1379, 0.3834], ["In", "4a", 0, 0.4454, 0.2468], ["Ti", "4a", 0, 0.2149, 0.67], ["Se", "4a", 0, 0.0556, 0.6317], ["Se", "4a", 0, 0.2913, 0.0462], ["Se", "4a", 0, 0.3085, 0.3093], ["Se", "4a", 0, 0.3485, 0.6873], ["Se", "4a", 0, 0.4945, 0.9192]], "relaxed_in": "r²SCAN+rVV10", "starting_structure": "a calculated one from the Alexandria database"}, "values": {"refractive_index_at_long_wavelengths": 2.49, "electronic_permittivity": 6.21, "refractive_index_at_589_nm": 2.76, "refractive_index_at_589_nm_by_polarisation": {"along a": 2.97, "along b": 2.66, "along c": 2.63}, "birefringence_at_long_wavelengths": 0.083, "birefringence_at_589_nm": 0.342, "abbe_number": null, "onset_of_direct_absorption_at_1_per_μm_eV": 2.12, "onset_above_band_gap_eV": 0.12, "onset_of_direct_absorption_at_10_per_μm_eV": 3.18, "direct_absorption_at_589_nm_per_μm": 0.88, "efficiency_of_an_ideal_solar_cell_0.5_μm_thick_by_direct_absorption_percent": 18.3}, "ground_state": {"method": "r²SCAN+rVV10", "program": "dft", "energy_above_hull_meV_per_atom": 31, "magnetic_order": "antiferromagnetic", "kind_of_order_is_decided_in_this_method": false}, "notes_on_the_results": {"notes": ["Every transition is moved up by 1.14 eV, which makes the least direct gap 2.00 eV, as in HSE06. That is also its band gap.", "The transition across r²SCAN+rVV10's least direct gap, at a point near k = (0.28, 0.92, 0.28), is forbidden or nearly so: its Kane energy 2|p|²/m is under 0.01 eV. The first transition at that point whose mean Kane energy is 1 eV or more lies 2.95 eV higher.", "Some polarisation reaches 1 per μm at 2.02 eV, and at 2.53 eV all of them do, a spread of 0.51 eV. By axis, it is first reached at 2.02 eV along a, 2.23 eV along b and 2.53 eV along c. In between, the strongest absorption falls back to 1.1 per μm, at 2.49 eV.", "Up to 9 eV, the mean ε₂, smoothed by 0.1 eV, has peaks of 0.71 at 2.3 eV and 8.6 at 7.1 eV.", "Light of 589 nm lies above the direct gap, so the index there is the real part of a complex one, which we haven't tested and which can change fast with the wavelength. The mean index rises by 0.1087 from 656 to 486 nm, for an Abbe number of 16.2, which doesn't count, since the crystal absorbs at or near those wavelengths.", "Sunlight (AM1.5G) offers 14.6 mA/cm² above the band gap of 2.00 eV, of which a film 500 nm thick on a mirror, with no reflection at its front, absorbs 11.7. With only the radiative loss of a perfect absorber with that gap, a film's efficiency would be 18.3%. That is as uncertain as the absorption near the edge.", "The shift exceeds the gap that it corrects, so the strength of the absorption near the edge is uncertain. Where that absorption is strong, the index is uncertain too, even at long wavelengths. In a magnet one shift for all transitions is crude, and those within an ion's own shell, which colour many such crystals, are missing.", "The remaining notes are on the crystal's structure and ground state.", "The magnetic order is undecided, since the lowest states are too close to rank with confidence."]}, "run_times": {"this_property": ["HSE06 single point with band energies (18 atoms, 20 k-points, bands at 7 k-points, spin-polarised): 2.8 min on 16 vCPUs (AMD EPYC).", "r²SCAN+rVV10 single point with independent-particle optics (18 atoms, 80 k-points, 245 bands, k·p interpolation between the k-points, spin-polarised): 2.6 min on 16 vCPUs (AMD EPYC).", "r²SCAN+rVV10 single point with independent-particle optics (18 atoms, 80 k-points, 1 k-point for the optics, 58 empty bands, spin-polarised): 2.7 min on 16 vCPUs (AMD EPYC).", "Together these used 2.2 vCPU-hours."]}}